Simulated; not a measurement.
{"formula": "FeSb2O4", "space_group": "P4_2/m", "property": "effective masses", "method": {"name": "r²SCAN+U without spin–orbit coupling or phonons, as the bare bands' conductivity masses, averaged over each edge's carriers at 300 K", "program": "The DFT code and BoltzTraP2 26.3.1"}, "notes": ["A carrier's mass is the harmonic mean over directions.", "The distance to the next band is the least at one k-point, among the states within 0.1 eV of the edge.", "The masses are averaged over magnetic domains.", "The moments are held in their order, which a real crystal may have lost at 300 K. Another order, even of nearly the same energy, can halve or double a heavy mass.", "Values are capped at 50 mₑ. A heavier mass is only rough, and the interpolation's noise can make it far too light.", "These masses can depend strongly on the U, and with the same U two codes differed by a quarter in one of our tests. Real carriers in such a crystal may hop as small polarons, which are left out.", "The remaining notes are on the crystal's structure and ground state.", "In our tests on oxides, the gap in r²SCAN with a U missed measured ones by 0.5 eV on average, and was about as often too wide as too narrow.", "r²SCAN+U can choose the wrong magnetic order, or give one to a crystal that really has none."], "caution": "Some of these results are doubtful; see the notes after them.", "structure": {"cell": {"a": 8.526, "c": 6.482}, "sites": [["Fe", "4i", 0, 0.5, 0.2408], ["Sb", "4j", 0.1915, 0.0573, 0], ["Sb", "4j", 0.3171, 0.7003, 0], ["O", "4j", 0.1115, 0.6086, 0], ["O", "4j", 0.4046, 0.1304, 0], ["O", "8k", 0.1265, 0.2653, 0.2986]], "relaxed_in": "r²SCAN+U (U = 2.5 eV on Fe)", "starting_structure": "a calculated one from the Alexandria database"}, "values": {"electron_mass_mₑ": 1.9, "electron_masses_by_direction_mₑ": {"in the ab plane": 3.8, "along c": 0.98}, "electron_density_of_states_mass_mₑ": 2.9, "effective_density_of_conduction_states_at_300_K_per_cm3": 1.3e+20, "distance_to_the_next_conduction_band_of_its_spin_eV": 0.25, "hole_mass_mₑ": "over 50", "hole_masses_by_direction_mₑ": {"in the ab plane": 44, "along c": "over 50"}, "hole_density_of_states_mass_mₑ": 18, "effective_density_of_valence_states_at_300_K_per_cm3": 1.9e+21, "distance_to_the_next_valence_band_of_its_spin_eV": 0.0}, "ground_state": {"method": "r²SCAN+U", "program": "dft", "energy_above_hull_meV_per_atom": 136, "magnetic_order": "antiferromagnetic"}, "notes_on_the_results": {"notes": ["Holes: 43.5 mₑ in the ab plane and 75 along c, with a harmonic mean of 50. Their density-of-states mass, with all bands and valleys, is 18.0 mₑ. Two bands of one spin meet at the edge, to within 5 meV.", "The magnetic cell is twice as large as the crystal's primitive cell. That folds the bands, so the next band can be the same one, brought from another wavevector.", "The remaining notes are on the crystal's structure and ground state.", "Started from a learned potential's guess instead, DFT relaxes the crystal into another form, with space group P4_2/mbc and 15.97 Å³ per atom, which is 136 meV per atom lower.", "The crystal lies 136 meV per atom above another structure of this formula, one from the Materials Project in space group P4_2/mbc."], "on_the_method": {"known_error": "We have no test on magnets or on bands as narrow as its holes', whose masses depend strongly on the functional and the U, and whose real carriers often hop as small polarons."}}, "run_times": {"this_property": ["r²SCAN+U single point with band energies, 10 runs (56 atoms, 54 k-points, spin-polarised): from 75 s (bands at 37 k-points) to 12 min (bands at 160 k-points) on 16 vCPUs, summing to 62 min.", "BoltzTraP2, band interpolation and Boltzmann transport (56 atoms, 16 bands, 664 irreducible k-points): 21 s on 4 vCPUs (AMD EPYC).", "Together these used 17 vCPU-hours."]}}